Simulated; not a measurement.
{"formula": "HfSe2", "space_group": "P-3m1", "property": "refractive index and optical absorption", "method": {"name": "r²SCAN+rVV10 by independent particles, moved to HSE06's gap, without excitons, local fields, phonons or spin–orbit coupling", "program": "dft", "known_error": "In our tests on 54 crystals with direct gaps over 1.2 eV, it missed the refractive index measured below the gap by 3% on average, while Abbe numbers were about a quarter too high, and absorption near the edge was often only half the measured."}, "notes": ["Local fields would lower the index and the absorption most for light polarised perpendicular to its layers. In our tests on four layered semiconductors, that index less the one within the layers was 0.2 to 0.6 too high, so a large birefringence may be half the real one, and a small one many times too small or of the wrong sign.", "The onsets share the error of HSE06's gap. In our tests on 150 semiconductors to which it gave 1 to 4 eV, HSE06 missed the measured gap by 0.3 eV on average, and was up to about 1 eV too narrow in ionic ones.", "The remaining notes are on the crystal's structure and ground state.", "With spin–orbit coupling a gap in r²SCAN+rVV10 is usually too narrow, so it needn't be nearer the real one than the gap without."], "caution": "Some of these results are doubtful; see the notes after them.", "structure": {"cell": {"a": 3.752, "c": 6.207}, "sites": [["Hf", "1a", 0, 0, 0], ["Se", "2d", "1/3", "2/3", 0.2511]], "relaxed_in": "r²SCAN+rVV10", "starting_structure": "a calculated one from the Materials Project"}, "values": {"refractive_index_at_long_wavelengths": 3.06, "electronic_permittivity": 9.37, "refractive_index_at_589_nm": 3.89, "refractive_index_at_589_nm_by_polarisation": {"across c": 4.17, "along c": 3.28}, "birefringence_at_long_wavelengths": 0.479, "birefringence_at_589_nm": 0.894, "abbe_number": null, "onset_of_direct_absorption_at_1_per_μm_eV": 2.25, "onset_above_band_gap_eV": 1.1, "onset_of_direct_absorption_at_10_per_μm_eV": 2.32, "direct_absorption_at_589_nm_per_μm": 0, "efficiency_of_an_ideal_solar_cell_0.5_μm_thick_by_direct_absorption_percent": 7.3}, "measured": ["Measured: electronic permittivity 8.05 (in the basal plane, infrared reflectivity).", "Measured: refractive index 2.84 (at 589 nm, only one index listed).", "Measured: refractive index 2.84."], "ground_state": {"method": "r²SCAN+rVV10", "program": "dft", "energy_above_hull_meV_per_atom": 0, "magnetic_order": "none"}, "notes_on_the_results": {"notes": ["Every transition is moved up by 0.49 eV, which makes the least direct gap 2.25 eV, as in HSE06. The band gap in HSE06 is 1.16 eV, and without phonons nothing is absorbed between the two.", "The transition across r²SCAN+rVV10's least direct gap, at Γ, is allowed: its Kane energy 2|p|²/m is 3.2 eV, as a mean over polarisations (4.8 across c and 0.02 along c). Several states lie at each end, and the Kane energy is summed over those at one end.", "Up to 9 eV, the mean ε₂, smoothed, has peaks of 20 at 2.9 eV and 9.4 at 5.8 eV.", "The mean index rises by 0.9833 from 656 to 486 nm, for an Abbe number of 3.0, which doesn't count, since the crystal absorbs at or near those wavelengths.", "Sunlight (AM1.5G) offers 42.1 mA/cm² above the band gap of 1.16 eV, of which a film 500 nm thick on a mirror, with no reflection at its front, absorbs 9.7. With only the radiative loss of a perfect absorber with that gap, a film's efficiency would be 7.3%. That counts only direct absorption. With so indirect a gap a real film also absorbs with a phonon's help, as silicon does, and could be far more efficient.", "Spin–orbit coupling, which is left out, narrows the least direct gap by 0.26 eV, and may move the onsets by as much. The absorption at 589 nm could then be much stronger.", "The remaining notes are on the crystal's structure and ground state.", "At its size, the gap in r²SCAN+rVV10 is typically 20 to 40% too narrow, by our tests, and can be under half the real one."]}, "run_times": {"this_property": ["HSE06 single point with band energies (3 atoms, 243 k-points, bands at 2 k-points): 29 s on 16 vCPUs (AMD EPYC).", "r²SCAN+rVV10 single point with independent-particle optics, 2 runs (3 atoms, 450 k-points): 12 s (1 k-point for the optics, 12 empty bands) and 2.6 min (20 empty bands) on 4 vCPUs.", "Together these used 19 vCPU-minutes."]}}